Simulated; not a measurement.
{"formula": "Pd(NO3)2", "space_group": "P2_1/c", "property": "one free layer's structure and bands, and the energy to peel it off the crystal", "method": {"name": "r²SCAN+rVV10, with HSE06 for the gap that is marked so", "program": "dft", "known_error": "In our tests its exfoliation energies lay within the wide scatter of measurements for three crystals and 35% under the one measurement for a fourth, the gaps of 11 monolayers were on average a fifth narrower than tunnelling spectra give on a substrate (which itself narrows them), and the ionisation energies of three dichalcogenides were within 0.15 eV of the usual values on a substrate, so that with the narrow gaps their affinities came out 0.4 to 0.6 eV too large, while wide-gap BN's ionisation energy was 1.5 eV too small. Those tests were all without HSE06."}, "notes": ["Energies are for each Å² that the layer has in the crystal.", "The layer's values leave out spin–orbit coupling.", "The shortest contact between the crystal's layers is O–O.", "The layer was relaxed with about 14 Å of vacuum between its images, keeping its symmetry, and wasn't tested for distortions or unstable vibrations. Its cell is converged to about 0.3% by its stress, with any steps made between relaxations in fixed cells.", "The space group and the ground state are the bulk crystal's, as are the sizes of the errors in the later notes, though their warnings about the method hold for the layer too.", "The remaining notes are on the crystal's structure and ground state.", "In our tests on compounds of Rh, Ir, Pd, Pt or Au with oxygen or a halogen, the gap in r²SCAN+rVV10 was typically 30 to 50% narrower than HSE06's, which may itself be too wide."], "caution": "Some of these results are doubtful; see the notes after them.", "values": {"exfoliation_energy_meV_per_Å2": 21.4, "exfoliation_energy_meV_per_atom": 57, "layer_band_gap_eV": 1.96, "layer_gap_is_direct": true, "layer_valence_top_at": "Γ", "layer_conduction_bottom_at": "Γ", "layer_band_gap_hse06_eV": 3.66, "layer_ionisation_energy_eV": 7.27, "layer_electron_affinity_eV": 5.31, "layer_magnetic_order": "none", "layer_thickness_between_outermost_nuclei_Å": 4.35, "layer_strain_when_freed_percent": {"least": -8.3, "greatest": 1.1}, "layer_spacing_in_the_crystal_Å": 4.37, "shortest_contact_between_layers_Å": 2.71}, "structure": {"free_layer": {"layer_group_in_its_standard_setting": "p2_1/b11", "cell": {"a": 5.435, "b": 8.225, "gamma": 90.0}, "columns": ["element", "x", "y", "height_Å"], "atoms": [["Pd", 0.0, 0.0, 0.0], ["Pd", 0.5, 0.5, 0.0], ["N", 0.6609, 0.2182, -1.312], ["N", 0.8391, 0.7182, -1.312], ["N", 0.1609, 0.2818, 1.312], ["N", 0.3391, 0.7818, 1.312], ["O", 0.5269, 0.2674, -2.173], ["O", 0.9731, 0.7674, -2.173], ["O", 0.7146, 0.5874, -1.476], ["O", 0.7854, 0.0874, -1.476], ["O", 0.6889, 0.2904, -0.174], ["O", 0.8111, 0.7904, -0.174], ["O", 0.1889, 0.2096, 0.174], ["O", 0.3111, 0.7096, 0.174], ["O", 0.2146, 0.9126, 1.476], ["O", 0.2854, 0.4126, 1.476], ["O", 0.0269, 0.2326, 2.173], ["O", 0.4731, 0.7326, 2.173]], "relaxed_in": "r²SCAN+rVV10"}, "bulk_crystal": {"cell": {"a": 4.61, "b": 5.93, "c": 8.138, "beta": 108.52}, "sites": [["Pd", "2a", 0, 0, 0], ["N", "4e", 0.2938, 0.1848, 0.3279], ["O", "4e", 0.031, 0.1935, 0.2099], ["O", "4e", 0.3315, 0.1919, 0.9614], ["O", "4e", 0.5014, 0.0684, 0.3171]], "relaxed_in": "r²SCAN+rVV10", "starting_structure": "a calculated one from the Materials Project"}}, "ground_state": {"method": "r²SCAN+rVV10", "program": "dft", "energy_above_hull_meV_per_atom": 0, "magnetic_order": "none"}, "notes_on_the_results": {"notes": ["Where the edges lie is less sure than the gap, since other valleys may come close.", "In HSE06, by the DFT code, at the same positions and without spin–orbit coupling, the layer's gap is 3.66 eV, direct or nearly so. The crystal's gap in HSE06 is 3.54 eV."]}, "run_times": {"this_property": ["r²SCAN+rVV10 single point, 4 runs (18 atoms): from 12 s (84 k-points) to 1.7 min (15 k-points, cell with vacuum) on 4 vCPUs, summing to 3.0 min.", "r²SCAN+rVV10 single point (18 atoms, 84 k-points): 5 s on 16 vCPUs (AMD EPYC).", "r²SCAN+rVV10 relaxation in a fixed cell, 9 runs (18 atoms, 12 k-points, cell with vacuum): from 53 s (6 steps) to 3.1 min (8 steps) on 16 vCPUs, summing to 15 min.", "r²SCAN+rVV10 single point with band energies, 2 runs (18 atoms, 15 k-points, cell with vacuum): 15 s (bands at 16 k-points) and 29 s (bands at 60 k-points) on 16 vCPUs (AMD EPYC).", "HSE06 single point with band energies (18 atoms, 12 k-points, bands at 1 k-point, cell with vacuum): 92 s on 32 vCPUs (AMD EPYC).", "HSE06 single point with band energies (18 atoms, 54 k-points, bands at 1 k-point): 40 s on 16 vCPUs (AMD EPYC).", "Together these used 5.3 vCPU-hours."]}}